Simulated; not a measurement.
{"formula": "EuPS3", "space_group": "P2_1/c", "property": "electronic permittivity and Born charges", "method": {"name": "HSE06 perturbation theory, with the ions held, on the structure from r²SCAN, in its magnetic order", "program": "dft", "known_error": "In our tests of HSE06 on 15 magnetic insulators, beside four in which it gave no value or didn't finish, the electronic permittivity was typically 6% from the measured one, and no crystal's mean error was much over 10%, except in two compounds of Eu, whose values were 20 and 51% too high."}, "notes": ["The indices and the reflectance, at normal incidence, hold well below the gap and above the vibrations, and the polarisability is by Clausius and Mossotti's relation. A single permittivity is a mean over directions, and the single index and the reflectance follow from the mean electronic permittivity. The principal indices are listed lowest first, and the birefringence is their spread.", "Tensors have x along a and y in the plane of a and b, and a Born tensor is that of the atom at its site's listed position, with a row for each direction of the field. An element's sites are numbered in the structure's order.", "The structure's stability wasn't tested in HSE06.", "The remaining notes are on the crystal's structure and ground state.", "r²SCAN can make the volume of a compound of divalent Eu 5% too small.", "r²SCAN puts europium's filled 4f states too high, so the real gap may be much wider than r²SCAN's.", "r²SCAN can choose the wrong magnetic order, or give one to a crystal that really has none."], "caution": "Some of these results are doubtful; see the notes after them.", "structure": {"cell": {"a": 6.634, "b": 7.555, "c": 11.288, "beta": 124.29}, "sites": [["Eu", "4e", 0.2073, 0.1163, 0.2494], ["P", "4e", 0.132, 0.6071, 0.0661], ["S", "4e", 0.0856, 0.1989, 0.9397], ["S", "4e", 0.2812, 0.6874, 0.9599], ["S", "4e", 0.369, 0.4995, 0.2609]], "relaxed_in": "r²SCAN", "starting_structure": "a measured one from the Crystallography Open Database"}, "values": {"electronic_permittivity": 4.95, "refractive_index": 2.22, "principal_refractive_indices": [2.212, 2.216, 2.243], "birefringence": 0.031, "reflectance_below_the_gap": 0.144, "electronic_polarisability_Å3_per_formula_unit": 15.8, "electronic_permittivity_tensor": [[4.96, 0, -0.06], [0, 4.89, 0], [-0.06, 0, 4.98]], "born_charges_e": [{"site": "Eu", "mean": 2.52, "tensor": [[2.59, 0.02, -0.09], [0.13, 2.44, -0.23], [0.07, -0.48, 2.52]]}, {"site": "P", "mean": 2.06, "tensor": [[2.22, -0.36, -0.18], [-0.49, 1.9, -0.53], [-0.28, -0.35, 2.05]]}, {"site": "S1", "mean": -1.55, "tensor": [[-1.47, 0.47, 0.31], [0.5, -1.95, -0.12], [0.3, -0.14, -1.22]]}, {"site": "S2", "mean": -1.51, "tensor": [[-1.88, -0.02, 0.23], [-0.09, -1.08, 0.09], [0.17, -0.06, -1.58]]}, {"site": "S3", "mean": -1.51, "tensor": [[-1.45, -0.08, -0.27], [-0.15, -1.31, 0.33], [-0.27, 0.46, -1.77]]}]}, "ground_state": {"method": "r²SCAN", "program": "dft", "energy_above_hull_meV_per_atom": 0, "magnetic_order": "ferromagnetic"}, "notes_on_the_results": {"notes": ["Where the gap without exact exchange is narrow or closed, as it is here, HSE06's electronic permittivity can be far off."]}, "run_times": {"this_property": ["HSE06 single point (20 atoms, 24 k-points, spin-polarised): 49 s on 16 vCPUs (AMD EPYC).", "HSE06 DFPT permittivity and Born charges with their ground state (20 atoms, 24 k-points, further k-points of its own for the field's response, spin-polarised): 9.6 min on 32 vCPUs (AMD EPYC).", "Together these used 5.3 vCPU-hours."]}}